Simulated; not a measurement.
{"formula": "Sr2ZnPdO5", "space_group": "Cmc2_1", "property": "point defect", "of": {"defect": "Pd vacancy"}, "method": {"name": "r²SCAN supercell at one k-point, searched from several starting structures in PBEsol, corrected for its size, and set against HSE06's band edges", "program": "VASP 6.6.1, with our DFT code for the band edges and the permittivity, and pydefect 0.10.1 for the correction"}, "notes": ["Charges from +2 to −4 were calculated, in a supercell of 90 atoms whose images lie 10.3 Å apart. There, at one mean-value k-point, away from Γ, VASP relaxed 56 defect structures with PBEsol, and then, with r²SCAN, the best at each charge that the defect held. A relaxation stops, often at its first step in the second functional, once it is predicted to gain under 4 meV more in the first or 8 meV in the second, and that gain is counted. One that runs out of steps may have up to 50 meV left. The size correction (after Kumagai and Oba) uses a static permittivity of 12.5 to 17.6 by axis.", "The remaining notes are on the crystal's structure and ground state.", "The gap of an oxide of Zn, Cd, In or tetravalent Sn in r²SCAN is often half the real one."], "caution": "Some of these results are doubtful; see the notes after them.", "structure": {"cell": {"a": 3.28, "b": 14.184, "c": 10.296}, "sites": [["Sr", "4a", 0, 0.0998, 0], ["Sr", "4a", 0, 0.1297, 0.3717], ["Zn", "4a", 0, 0.4496, 0.2193], ["Pd", "4a", 0, 0.2174, 0.6521], ["O", "4a", 0, 0.0723, 0.6232], ["O", "4a", 0, 0.2745, 0.0289], ["O", "4a", 0, 0.2989, 0.2735], ["O", "4a", 0, 0.358, 0.678], ["O", "4a", 0, 0.4989, 0.3881]], "relaxed_in": "r²SCAN", "starting_structure": "a calculated one from the Alexandria database"}, "values": {"host_band_gap_eV": 1.92, "stable_charges": null, "transition_levels": [{"charges": "+1/0", "above_valence_band_eV": null, "below_conduction_band_eV": null}, {"charges": "0/-1", "above_valence_band_eV": null, "below_conduction_band_eV": null}, {"charges": "-1/-2", "above_valence_band_eV": null, "below_conduction_band_eV": null}, {"charges": "-2/-4", "above_valence_band_eV": null, "below_conduction_band_eV": null}], "formation_energy_with_fermi_level_at_valence_band_top_eV": {"+1": null, "0": null, "-1": null, "-2": null, "-4": 8.47}, "formation_energy_with_fermi_level_in_mid_gap_eV": null, "growth_for_these_energies": {"chemical_potentials_from_elements_at_0_K_eV": {"Pd": -0.97}, "in_equilibrium_with": ["the phases into which the crystal would decompose, in its place", "solid ZnO from the Materials Project", "solid Sr₂Pd₃O₈ from Alexandria", "solid Sr₃ZnPdO₆ (structure by analogy)", "solid SrPd₃O₄ from the Materials Project"]}, "unpaired_electrons": {"+1": 1, "0": 2, "-1": 1, "-2": 0, "-4": 0}}, "ground_state": {"method": "r²SCAN", "program": "our DFT code", "energy_above_hull_meV_per_atom": 63, "magnetic_order": "none"}, "notes_on_the_results": {"notes": ["Aligned by the mean electrostatic potential, HSE06's valence-band top lies 0.91 eV below r²SCAN's, and its conduction-band bottom 0.35 eV above r²SCAN's, whose gap is 0.65 eV with the supercell's settings. Unless it is said below, a deep level stays put while those edges move, so its depth changes by that edge's shift.", "At a charge of −4, its 6 nearest O (at first 2.01 to 2.08 Å away) move about 0.4 Å outwards. At a charge of −1, with one unpaired electron and 40% of the atoms' spin on three O, one O atom nearby moves 1.7 Å, and then has 1 O at 1.45 Å. At a charge of 0, with two unpaired electrons and 59% of the atoms' spin on five O and one Pd, one O atom nearby moves 1.7 Å, and then has 1 O at 1.44 Å. At a charge of +1, with one unpaired electron and 63% of the atoms' spin on three O and one Zn, one O atom nearby moves 1.8 Å, into the empty site, and then has 2 O at 1.47 to 1.50 Å.", "At a charge of −2 it or the atoms near it can rearrange, but the best such structure that was found seems to miss being stable by 0.12 eV (which isn't settled) where it comes nearest: its 6 nearest O (at first 2.01 to 2.08 Å away) move by up to 0.5 Å outwards and 0.4 Å inwards, and two O have formed a bond of 1.46 Å.", "By these energies the crystal can't form from O₂ at 1000 K and 1 bar (−1.10 eV for O), so, of the growths that its competing phases allow, the one that needs the least of that gas is taken, whether or not it is the best. These energies put the crystal 63 meV per atom above its competing phases of other formulas, so it is taken as level with them, which narrows the chemical potentials' range or fixes them.", "The following capture's numbers are only for information, and aren't settled, since the energy of one of its two charges isn't. At a charge of −1 the defect can capture a hole from the valence-band top, which frees 1.05 eV. The energy that the atoms then give to phonons is uncertain, since before they move the captured carrier may lie partly in a band, so it isn't given, and nor is what follows from it. Any error in HSE06's gap passes into these energies.", "At a charge of −2 or above, the vacancy's holes can bond the anions around it in many ways. So further starting structures brought those anions together, or moved one towards the empty site. The most promising new structures, if any, were also relaxed in r²SCAN, and count where it finds them clearly lower. A still lower one isn't ruled out. Not every starting structure settled in the search for a distortion that traps a hole at a charge of −4, so a lower state at a charge of −3 may have been missed.", "This method gives each carrier all of its band edge's move from r²SCAN to HSE06, or none of it, though a carrier may really take a part. Carriers that several atoms near the defect share are given none, which may leave the calculated state too low at a charge of +1, 0 and −1. Carriers in a wide orbital are given all of it, which raises the calculated state by 1.8 eV at a charge of +2 and 0.9 eV at −3, and may be too much. So the energy at a charge of +2, +1, 0, −1 or −3 turns on that, and isn't settled. That leaves the list of stable charges, the formation energy in mid-gap and the levels (+1/0), (0/−1) and (−1/−4) unsettled.", "These further numbers aren't settled. At a charge of −3 the search for a trapped hole found one that is bound by 1.35 eV, but its level reached the gap's other edge, where this method can't follow it. The distortion that traps the hole costs 0.32 eV, so that its light would peak at 0.25 eV.", "The closed shell at a charge of −2 came out unstable beside a stable open one, from whose structure it wasn't started. So a lower form or spin of it may have been missed, and its energy and levels aren't settled. That charge may be the lowest in mid-gap, so the energy there isn't settled.", "These numbers aren't settled, and are only for information. The charges that came out stable are +1, 0, −1 and −4. Counted from the valence-band top, the runs put the level (+1/0) at 0.32 eV, the level (0/−1) at 1.05 eV and the level (−1/−4) at 1.33 eV. In mid-gap the formation energy came out at 3.42 eV.", "No growth is in equilibrium with so unstable a crystal. Its own atoms' chemical potentials are on average 0.06 eV higher than those that are used, and one element's may be many times that, which would shift the formation energies, but not the levels.", "The size correction reaches 2.5 eV, so the energy at a charge of −4 is less sure. By this method, the last electron at a charge of −2 is bound hardly more deeply, if at all, than one that traps itself in the perfect crystal, which gains perhaps 0.32 eV with its self-interaction avoided. So it may belong or pass to the host, and that charge may not be stable. Each charge's spin was chosen at a k-point that splits degenerate levels, and in PBEsol unless another came close there, so a higher one may be the true one. Only the nearest neighbours are listed, so longer bonds may be left out.", "Separate calculations, on this crystal or similar ones, suggest that, at a charge of +2, the vacancy may have a lower structure than this search found, in which an atom of another element has left its own site for the empty one. So the values that this is estimated to change most aren't given, and others may be off by some tenths of an eV. The other values and notes are for the structures that were found, which may persist behind a barrier that wasn't calculated."], "on_the_method": {"known_error": "This sort of defect wasn't checked systematically, but donors' levels deeper than 0.1 eV were 0.4 eV from measured ones on average, and anion vacancies' 0.6 eV; formation energies were 0.5 eV off for Schottky and Frenkel pairs, nearly all in halides, and a like calculation of neutral oxygen vacancies was 0.8 eV off."}}, "run_times": {"this_property": ["Our DFT code, r²SCAN single point (18 atoms, 81 k-points): 49 s on 4 vCPUs (Intel Xeon).", "Our DFT code, HSE06 single point with band energies (18 atoms, 80 k-points, bands at 4 k-points): 2.2 min on 16 vCPUs (AMD EPYC).", "Our DFT code, r²SCAN single point with band energies (18 atoms, 80 k-points, bands at 4 k-points): 23 s on 4 vCPUs (Intel Xeon).", "Our DFT code, r²SCAN DFPT Γ-point phonons, permittivity and Born charges with their ground state (18 atoms, 120 k-points, further k-points of its own for the field's response): 76 s on 16 vCPUs (AMD EPYC).", "pydefect, finite-size charge corrections, 55 runs: 2 to 5 s each on 4 vCPUs, summing to 2.2 min.", "Its runs, timed or not, include those on the perfect crystal, and any on an element, but not those behind its hull of competing phases."]}}